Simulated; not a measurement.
{"series": "A free film of rutile (P4₂/mnm) GeO2 with (100) faces, at its crystal's own lattice, bare", "what_changes": "the thickness", "about": "These values are gathered from the members' own records, and the series may have further members that aren't given here. A pair of members is compared in the methods that have both. The methods disagree on it if two put it in opposite orders, each by more than any stated margin, and it's otherwise too close to tell if one is within that margin. Signs are counted likewise. A percentage is null where the mean size is within the margin. Agreement between methods doesn't show that they're right.", "quantities": [{"quantity": "the mean surface energy of its two faces, in J/m²", "methods_and_checks": ["Single points, in VASP unless another code is named, on r²SCAN+rVV10 structures that the learned potential PET-MAD searched, at 0 K with static nuclei. One-shot HSE06 is HSE06's energy and levels on r²SCAN+rVV10's orbitals, without self-consistency. r²SCAN+rVV10's bare surface energies, as means over Wulff shapes, against 17 measured on oxides, nearly all by calorimetry on powders: 28% off on average (our mark is 25%), and 7 are too large in size; the changes between them are 79% off (mark 50%), and 37 of 49 go the right way. This missed our marks. The measurements disagree too: monoclinic ZrO2 has 3.45 J/m² by its heat of solution (Radha et al., 2009), and 1.93 by that of adsorbing water (Drazin and Castro, 2015). r²SCAN+rVV10's shifts of the outer atoms, against 18 from diffraction on TiO2, Al2O3, MgO and ZnO: 64% off on average (our mark is 40%), and 12 are too large in size; 16 of 18 have the right sign. This missed our marks. A search with twice the effort, from another seed, found a lower form, by over 0.02 J/m², in 0 of 40 bare films that keep their phase. The largest gain was 0.00 J/m², or 0% of their mean surface energy. The records give the forms so found, but a film with no such start may have missed as much."], "members": [{"member": "2 layers", "note": "It has left its phase, as it was cut."}, {"member": "4 layers", "r²SCAN+rVV10": 1.47, "r²SCAN": 1.193, "PBEsol": 1.033, "LDA": 1.37, "one-shot HSE06": 1.043, "HSE06": 1.036}, {"member": "5 layers", "r²SCAN+rVV10": 1.473, "r²SCAN": 1.194, "PBEsol": 1.034, "LDA": 1.37, "one-shot HSE06": 1.043, "HSE06": 1.036}, {"member": "6 layers", "r²SCAN+rVV10": 1.475, "r²SCAN": 1.193, "PBEsol": 1.034, "LDA": 1.37, "one-shot HSE06": 1.042, "HSE06": 1.035}, {"member": "8 layers", "r²SCAN+rVV10": 1.477, "r²SCAN": 1.195, "PBEsol": 1.035, "LDA": 1.368, "one-shot HSE06": 1.042}, {"member": "10 layers", "r²SCAN+rVV10": 1.476, "r²SCAN": 1.192, "PBEsol": 1.031, "LDA": 1.372, "one-shot HSE06": 1.042}], "agreement": {"margin": 0.02, "all methods": {"on_each_member's_sign": {"agree": 5, "disagree": 0}, "on_each_pair's_order": {"agree": 0, "disagree": 0, "too_close_to_tell": 10}}, "r²SCAN against r²SCAN+rVV10": {"on_each_member's_sign": {"agree": 5, "disagree": 0}, "on_each_pair's_order": {"agree": 0, "disagree": 0, "too_close_to_tell": 10}, "mean_difference": -0.281, "mean_absolute_difference_as_percent_of_the_mean_size": 19.0, "mean_absolute_difference_in_changes_between_members_as_percent_of_their_mean_size": null}, "PBEsol against r²SCAN+rVV10": {"on_each_member's_sign": {"agree": 5, "disagree": 0}, "on_each_pair's_order": {"agree": 0, "disagree": 0, "too_close_to_tell": 10}, "mean_difference": -0.441, "mean_absolute_difference_as_percent_of_the_mean_size": 29.9, "mean_absolute_difference_in_changes_between_members_as_percent_of_their_mean_size": null}, "LDA against r²SCAN+rVV10": {"on_each_member's_sign": {"agree": 5, "disagree": 0}, "on_each_pair's_order": {"agree": 0, "disagree": 0, "too_close_to_tell": 10}, "mean_difference": -0.104, "mean_absolute_difference_as_percent_of_the_mean_size": 7.1, "mean_absolute_difference_in_changes_between_members_as_percent_of_their_mean_size": null}, "one-shot HSE06 against r²SCAN+rVV10": {"on_each_member's_sign": {"agree": 5, "disagree": 0}, "on_each_pair's_order": {"agree": 0, "disagree": 0, "too_close_to_tell": 10}, "mean_difference": -0.432, "mean_absolute_difference_as_percent_of_the_mean_size": 29.3, "mean_absolute_difference_in_changes_between_members_as_percent_of_their_mean_size": null}, "HSE06 against r²SCAN+rVV10": {"on_each_member's_sign": {"agree": 3, "disagree": 0}, "on_each_pair's_order": {"agree": 0, "disagree": 0, "too_close_to_tell": 3}, "mean_difference": -0.437, "mean_absolute_difference_as_percent_of_the_mean_size": 29.7, "mean_absolute_difference_in_changes_between_members_as_percent_of_their_mean_size": null}}}, {"quantity": "the film's energy over the compound's usual crystal, in meV per cation", "methods_and_checks": ["Single points, in VASP unless another code is named, on r²SCAN+rVV10 structures that the learned potential PET-MAD searched, at 0 K with static nuclei. One-shot HSE06 is HSE06's energy and levels on r²SCAN+rVV10's orbitals, without self-consistency. r²SCAN+rVV10's bare surface energies, as means over Wulff shapes, against 17 measured on oxides, nearly all by calorimetry on powders: 28% off on average (our mark is 25%), and 7 are too large in size; the changes between them are 79% off (mark 50%), and 37 of 49 go the right way. This missed our marks. The measurements disagree too: monoclinic ZrO2 has 3.45 J/m² by its heat of solution (Radha et al., 2009), and 1.93 by that of adsorbing water (Drazin and Castro, 2015). r²SCAN+rVV10's shifts of the outer atoms, against 18 from diffraction on TiO2, Al2O3, MgO and ZnO: 64% off on average (our mark is 40%), and 12 are too large in size; 16 of 18 have the right sign. This missed our marks. A search with twice the effort, from another seed, found a lower form, by over 0.02 J/m², in 0 of 40 bare films that keep their phase. The largest gain was 0.00 J/m², or 0% of their mean surface energy. The records give the forms so found, but a film with no such start may have missed as much."], "members": [{"member": "2 layers", "note": "It has left its phase, as it was cut.", "r²SCAN+rVV10": 803.9, "r²SCAN": 602.8, "PBEsol": 522.7, "LDA": 781.7, "one-shot HSE06": 398.0, "HSE06": 396.2}, {"member": "4 layers", "r²SCAN+rVV10": 580.8, "r²SCAN": 471.5, "PBEsol": 408.3, "LDA": 541.2, "one-shot HSE06": 412.1, "HSE06": 409.3}, {"member": "5 layers", "r²SCAN+rVV10": 465.6, "r²SCAN": 377.3, "PBEsol": 326.9, "LDA": 433.0, "one-shot HSE06": 329.7, "HSE06": 327.4}, {"member": "6 layers", "r²SCAN+rVV10": 388.5, "r²SCAN": 314.4, "PBEsol": 272.4, "LDA": 360.8, "one-shot HSE06": 274.6, "HSE06": 272.7}, {"member": "8 layers", "r²SCAN+rVV10": 291.7, "r²SCAN": 236.1, "PBEsol": 204.5, "LDA": 270.2, "one-shot HSE06": 205.8}, {"member": "10 layers", "r²SCAN+rVV10": 233.3, "r²SCAN": 188.4, "PBEsol": 162.9, "LDA": 216.8, "one-shot HSE06": 164.6}], "agreement": {"margin": 3.0, "all methods": {"on_each_member's_sign": {"agree": 6, "disagree": 0}, "on_each_pair's_order": {"agree": 14, "disagree": 1}}, "r²SCAN against r²SCAN+rVV10": {"on_each_member's_sign": {"agree": 6, "disagree": 0}, "on_each_pair's_order": {"agree": 15, "disagree": 0}, "mean_difference": -95.5, "mean_absolute_difference_as_percent_of_the_mean_size": 20.7, "mean_absolute_difference_in_changes_between_members_as_percent_of_their_mean_size": 25.2}, "PBEsol against r²SCAN+rVV10": {"on_each_member's_sign": {"agree": 6, "disagree": 0}, "on_each_pair's_order": {"agree": 15, "disagree": 0}, "mean_difference": -144.0, "mean_absolute_difference_as_percent_of_the_mean_size": 31.3, "mean_absolute_difference_in_changes_between_members_as_percent_of_their_mean_size": 35.1}, "LDA against r²SCAN+rVV10": {"on_each_member's_sign": {"agree": 6, "disagree": 0}, "on_each_pair's_order": {"agree": 15, "disagree": 0}, "mean_difference": -26.7, "mean_absolute_difference_as_percent_of_the_mean_size": 5.8, "mean_absolute_difference_in_changes_between_members_as_percent_of_their_mean_size": 4.1}, "one-shot HSE06 against r²SCAN+rVV10": {"on_each_member's_sign": {"agree": 6, "disagree": 0}, "on_each_pair's_order": {"agree": 14, "disagree": 1}, "mean_difference": -163.0, "mean_absolute_difference_as_percent_of_the_mean_size": 35.4, "mean_absolute_difference_in_changes_between_members_as_percent_of_their_mean_size": 51.5}, "HSE06 against r²SCAN+rVV10": {"on_each_member's_sign": {"agree": 4, "disagree": 0}, "on_each_pair's_order": {"agree": 5, "disagree": 1}, "mean_difference": -208.0, "mean_absolute_difference_as_percent_of_the_mean_size": 37.2, "mean_absolute_difference_in_changes_between_members_as_percent_of_their_mean_size": 66.8}}}, {"quantity": "the film's gap, in eV", "methods_and_checks": ["Single points, in VASP unless another code is named, on r²SCAN+rVV10 structures that the learned potential PET-MAD searched, at 0 K with static nuclei. One-shot HSE06 is HSE06's energy and levels on r²SCAN+rVV10's orbitals, without self-consistency. The crystals' ionisation energies in HSE06, one-shot or self-consistent, against 9 from photoemission on oxides and GaN: 7% off on average (our mark is 10%), and 3 are too large in size; the changes between them are 71% off (mark 50%), and 24 of 27 go the right way. This missed our marks. A search with twice the effort, from another seed, found a lower form, by over 0.02 J/m², in 0 of 40 bare films that keep their phase. The largest gain was 0.00 J/m², or 0% of their mean surface energy. The records give the forms so found, but a film with no such start may have missed as much. One-shot gaps are wider than self-consistent ones by 10% in TiO2, 32% in CeO2, and within 5% of them in our other compounds that had both."], "members": [{"member": "2 layers", "note": "It has left its phase, as it was cut.", "r²SCAN+rVV10": 3.82, "one-shot HSE06": 5.08, "HSE06": 5.11}, {"member": "4 layers", "r²SCAN+rVV10": 2.95, "one-shot HSE06": 4.16, "HSE06": 4.2}, {"member": "5 layers", "r²SCAN+rVV10": 2.84, "one-shot HSE06": 4.05, "HSE06": 4.1}, {"member": "6 layers", "r²SCAN+rVV10": 2.77, "one-shot HSE06": 3.97, "HSE06": 4.03}, {"member": "8 layers", "r²SCAN+rVV10": 2.68, "one-shot HSE06": 3.89}, {"member": "10 layers", "r²SCAN+rVV10": 2.61, "one-shot HSE06": 3.82}], "agreement": {"margin": 0.05, "all methods": {"on_each_member's_sign": {"agree": 6, "disagree": 0}, "on_each_pair's_order": {"agree": 15, "disagree": 0}}, "one-shot HSE06 against r²SCAN+rVV10": {"on_each_member's_sign": {"agree": 6, "disagree": 0}, "on_each_pair's_order": {"agree": 15, "disagree": 0}, "mean_difference": 1.22, "mean_absolute_difference_as_percent_of_the_mean_size": 41.3, "mean_absolute_difference_in_changes_between_members_as_percent_of_their_mean_size": 4.3}, "HSE06 against r²SCAN+rVV10": {"on_each_member's_sign": {"agree": 4, "disagree": 0}, "on_each_pair's_order": {"agree": 6, "disagree": 0}, "mean_difference": 1.27, "mean_absolute_difference_as_percent_of_the_mean_size": 40.9, "mean_absolute_difference_in_changes_between_members_as_percent_of_their_mean_size": 3.7}}}, {"quantity": "the crystal's ionisation energy through the film's faces, as their mean, in eV", "methods_and_checks": ["Single points, in VASP unless another code is named, on r²SCAN+rVV10 structures that the learned potential PET-MAD searched, at 0 K with static nuclei. One-shot HSE06 is HSE06's energy and levels on r²SCAN+rVV10's orbitals, without self-consistency. The crystals' ionisation energies in HSE06, one-shot or self-consistent, against 9 from photoemission on oxides and GaN: 7% off on average (our mark is 10%), and 3 are too large in size; the changes between them are 71% off (mark 50%), and 24 of 27 go the right way. This missed our marks. A search with twice the effort, from another seed, found a lower form, by over 0.02 J/m², in 0 of 40 bare films that keep their phase. The largest gain was 0.00 J/m², or 0% of their mean surface energy. The records give the forms so found, but a film with no such start may have missed as much. One-shot gaps are wider than self-consistent ones by 10% in TiO2, 32% in CeO2, and within 5% of them in our other compounds that had both."], "members": [{"member": "2 layers", "note": "It has left its phase, as it was cut."}, {"member": "4 layers", "r²SCAN+rVV10": 8.59, "one-shot HSE06": 9.48, "HSE06": 9.52}, {"member": "5 layers", "r²SCAN+rVV10": 8.65, "one-shot HSE06": 9.54, "HSE06": 9.58}, {"member": "6 layers", "r²SCAN+rVV10": 8.64, "one-shot HSE06": 9.55, "HSE06": 9.57}, {"member": "8 layers", "r²SCAN+rVV10": 8.64, "one-shot HSE06": 9.54}, {"member": "10 layers", "r²SCAN+rVV10": 8.64, "one-shot HSE06": 9.54}], "agreement": {"margin": 0.05, "all methods": {"on_each_member's_sign": {"agree": 5, "disagree": 0}, "on_each_pair's_order": {"agree": 1, "disagree": 0, "too_close_to_tell": 9}}, "one-shot HSE06 against r²SCAN+rVV10": {"on_each_member's_sign": {"agree": 5, "disagree": 0}, "on_each_pair's_order": {"agree": 1, "disagree": 0, "too_close_to_tell": 9}, "mean_difference": 0.898, "mean_absolute_difference_as_percent_of_the_mean_size": 10.4, "mean_absolute_difference_in_changes_between_members_as_percent_of_their_mean_size": null}, "HSE06 against r²SCAN+rVV10": {"on_each_member's_sign": {"agree": 3, "disagree": 0}, "on_each_pair's_order": {"agree": 1, "disagree": 0, "too_close_to_tell": 2}, "mean_difference": 0.93, "mean_absolute_difference_as_percent_of_the_mean_size": 10.8, "mean_absolute_difference_in_changes_between_members_as_percent_of_their_mean_size": null}}}, {"quantity": "the mean surface stress, in N/m", "methods_and_checks": ["Single points, in VASP unless another code is named, on r²SCAN+rVV10 structures that the learned potential PET-MAD searched, at 0 K with static nuclei. One-shot HSE06 is HSE06's energy and levels on r²SCAN+rVV10's orbitals, without self-consistency. It hasn't been checked against measurements. A search with twice the effort, from another seed, found a lower form, by over 0.02 J/m², in 0 of 40 bare films that keep their phase. The largest gain was 0.00 J/m², or 0% of their mean surface energy. The records give the forms so found, but a film with no such start may have missed as much."], "members": [{"member": "2 layers", "note": "It has left its phase, as it was cut."}, {"member": "4 layers", "r²SCAN+rVV10": 2.61}, {"member": "5 layers", "r²SCAN+rVV10": 2.68}, {"member": "6 layers", "r²SCAN+rVV10": 2.67}, {"member": "8 layers", "r²SCAN+rVV10": 2.32}, {"member": "10 layers", "r²SCAN+rVV10": 2.52}]}]}